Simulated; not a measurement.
{"formula": "ZrSe5", "space_group": "Cmcm", "property": "surface energy and work function", "of": {"face": "(0 4 1)", "termination": "Se, with half a plane of Se at 0.64 Å, Zr at 1.88 Å, Se at 2.66 Å, Se at 3.32 Å, half a plane of Se at 3.46 Å, Se at 3.56 Å, Se at 3.82 Å, 2 Se at 3.94 Å and Se at 4.72 Å beneath it as cut"}, "method": {"name": "r²SCAN+rVV10 on a slab", "program": "dft"}, "notes": ["The cut isn't flat, but goes round some atoms.", "The cut breaks 2.1 Se–Se (2.54 Å) bonds per nm², for the two new faces together.", "The slab is bare and stoichiometric. A learned potential (PET-OMat) chose its cut and starting positions, from which r²SCAN+rVV10 relaxed it."], "caution": "Some of these results are doubtful; see the notes after them.", "values": {"surface_energy_J_per_m2": null, "work_function_eV": null}, "structure": {"cell": {"a": 3.705, "b": 13.807, "c": 12.355}, "sites": [["Zr", "4c", 0, 0.1762, 0.25], ["Se", "4c", 0, 0.8222, 0.25], ["Se", "8f", 0, 0.2825, 0.0601], ["Se", "8f", 0, 0.441, 0.6541]], "relaxed_in": "r²SCAN+rVV10", "starting_structure": "a calculated one, made by putting other elements into a structure from the Materials Project or the Crystallography Open Database and relaxing it with the learned potential PET-OMat", "slab": {"atoms": 48, "thickness_A": 13.3, "surface_cell": {"a": 3.7, "b": 25.72, "gamma": 85.9}}}, "ground_state": {"method": "r²SCAN+rVV10", "program": "dft", "energy_above_hull_meV_per_atom": 37, "magnetic_order": "none"}, "notes_on_the_results": {"notes": ["More than 3.5 Å below the face, neighbouring atoms move 0.5 Å against each other as the slab relaxes, so it may no longer be a piece of this crystal. So its figures are unreliable, and none is given as a value.", "The remaining notes are on the crystal's structure and ground state.", "The ground state's bands, in r²SCAN+rVV10, touch or overlap only slightly, and that functional can close a real gap."], "on_the_method": {"known_error": "None applies, since it gives no value."}}, "run_times": {"this_property": ["The learned potential PET-OMat, first guess at the structure, which DFT may not use (12 atoms): 8 s on 4 vCPUs (AMD EPYC).", "The learned potential PET-OMat, screening and relaxations of candidate slabs, 3 runs (at most 128 atoms): from 59 s (1 face) to 4.8 min (13 faces) on 16 vCPUs, summing to 9.1 min.", "r²SCAN+rVV10 relaxation in a fixed cell, 6 runs (cell with vacuum): from 24 s (24 atoms, 30 k-points, 5 steps) to 4.1 min (48 atoms, 20 k-points, 10 steps) on 16 vCPUs (AMD EPYC), summing to 14 min.", "r²SCAN+rVV10 single point, 10 runs: from 28 s (12 atoms, 750 k-points) to 3.9 min (48 atoms, 45 k-points, cell with vacuum) on 16 vCPUs (AMD EPYC), summing to 15 min.", "r²SCAN+rVV10 single point with band energies, 5 runs (cell with vacuum): from 39 s (24 atoms, 75 k-points, bands at 21 k-points) to 3.9 min (48 atoms, 45 k-points, bands at 14 k-points) on 16 vCPUs, summing to 11 min.", "Together these used 13 vCPU-hours.", "These runs were for 6 cuts of its faces together."]}}